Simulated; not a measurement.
{"formula": "MgTa4Se8", "space_group": "C2/m", "property": "magnetic ground state among collinear orders", "method": {"name": "r²SCAN", "program": "dft", "known_error": "On insulators without a U in our tests, it told rightly whether a magnet has a net moment or is an antiferromagnet in 124 of 135, missed measured ordered moments by 0.4 μB on average, and gave an order to 9 of 22 that really have none. Its competing phases and elements may have used any of our builds. Put on one zero, their energies agreed within 0.13 meV per atom in nine of ten, but about one magnetic run in fifty ended in another state."}, "notes": ["The moments are spins alone, and a site's is that within a sphere whose radius is about 0.4 of its atom's shortest bond.", "A label such as Ta1 counts that element's sites, in the structure's order.", "The values with spin–orbit coupling rest on a further run, with no atom moved and the spins started along c. All the others leave it out.", "The ground state's two gaps alone don't show whether spin–orbit coupling has inverted the bands."], "caution": "Some of these results are doubtful; see the notes after them.", "structure": {"cell": {"a": 12.268, "b": 7.215, "c": 8.67, "beta": 131.26}, "sites": [["Mg", "2a", 0, 0, 0], ["Ta", "4h", 0, 0.3005, 0.5], ["Ta", "4i", 0.2834, 0, 0.5104], ["Se", "4i", 0.007, 0, 0.6999], ["Se", "4i", 0.443, 0, 0.2076], ["Se", "8j", 0.2183, 0.255, 0.2558]], "relaxed_in": "r²SCAN", "starting_structure": "a calculated one from the Alexandria database"}, "values": {"magnetic_order": "antiferromagnetic", "kind_of_order_is_decided_in_this_method": true, "net_moment_μB_per_formula_unit": 0.0, "site_moments_μB": {"Ta1": [0.26, -0.26]}, "with_spin_orbit": {"sizes_of_spin_moments_μB": {"Ta": {"from": 0.01, "to": 0.25}}}, "without_it_on_the_same_k_points": {"sizes_of_spin_moments_μB": {"Ta": {"from": 0.0, "to": 0.26}}}, "list_of_orders": [{"order": "the ground state's order (spins opposed in all of the Ta1–Ta1 pairs at 2.89 Å and all at 4.33 Å)", "energy_meV_per_magnetic_atom": -23}, {"order": "spins opposed in all of the Ta1–Ta1 pairs at 2.89 Å and none at 4.33 Å", "energy_meV_per_magnetic_atom": -19.3}, {"order": "no moments", "energy_meV_per_magnetic_atom": 0}]}, "ground_state": {"method": "r²SCAN", "program": "dft", "energy_above_hull_meV_per_atom": 52}, "notes_on_the_results": {"notes": ["By their coarse meshes of k-points, the list's energies can be several meV off.", "The crystal lies 52 meV per atom above another structure of this formula, one built by analogy with a form of MnNb₄Se₈, in space group P6_3/mmc.", "Spins are opposed in all of the Ta1–Ta1 pairs at 2.88 Å. The spins form alternating (110) layers, 2.3 to 3.4 Å apart. Only some starts reach its moments, and DFT often gives such a metal moments that the real one lacks, so this one's may not be real.", "This is the lowest state found from ten collinear starts. The list's distances and energies, per magnetic atom, are from rougher runs with fewer k-points, on the structure relaxed from parallel spins. With the two compared states relaxed and with the full k-points, this state lies 28 meV per magnetic atom below the state without moments. The atoms that count as magnetic here are half of the Ta.", "In r²SCAN, a gap as narrow as this crystal's is often half the real one, or less."]}}